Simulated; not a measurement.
{"material": "Fe₃Ga on 4H-SiC(0001)", "family": "contacts to silicon carbide", "design": {"semiconductor": "4H-SiC", "face": "(0001)", "contact": "Fe3Ga"}, "method": "Our DFT code. The contact is strained by up to 7% to fit the semiconductor's face, in up to eight orientations. For each, the learned potential PET-MAD searches where the two crystals end and how their outer atoms lie. Cells are ranked by its interface energy plus its energy for straining 1 nm of the contact. The lowest four, of those within 0.4 J/m² of the lowest, are relaxed in r²SCAN with PAW at 480 eV. Each alternates semiconductor and contact, with no vacuum and two interfaces, which are searched separately. Unless the face is polar, its barrier is the mean of the two. The electrostatic potential in the semiconductor's middle places the bulk's HSE06 band edges against r²SCAN's Fermi level, and the result is the mean over the cells. A cell's k-mesh is shifted to leave out the zone's centre and its other high-symmetry points, so that r²SCAN's narrow gap holds the Fermi level back less. VASP supplied the edges' small steps from the k-mesh to the true extrema, and the valence edge's rise by spin–orbit coupling.", "check_against_measurements": {"summary": "This method failed its comparison with measurements on such contacts. Against 8 published barriers of cleanly laid or reacted contacts on bare 6H-SiC, it was 0.39 eV off (root mean square), and 0.18 eV too high on average. Seven more, on oxygen-covered 3C-SiC, were 0.71 eV too low. Over all 15, the difference between two contacts was 0.51 eV off, which is worse than the 0.41 eV of predicting none, and had the right sign in only 12 of 23 pairs that differ by 0.2 eV or more. Most compounds, and interface energies, are unchecked. The calculated gaps are 0.11 to 0.14 eV under the measured ones in Hara's thesis (Kyoto University). So these values are this method's, and aren't known to be a real contact's.", "properties": {}}, "no_result": "2 of its 2 cells gave no result, as their electrons didn't reach self-consistency, their distances or energies were impossible, or their runs were lost.", "run_times": ["structure search with the learned potential PET-MAD, 2 runs (76 to 143 atoms): 614 to 907 s each on 16 vCPUs (AMD EPYC, Intel Xeon).", "r²SCAN relaxation in our DFT code, 2 runs (76 to 143 atoms): 4,731 to 5,068 s each on 16 vCPUs (AMD EPYC).", "a step, with no result, 2 runs: 3,106 to 16,067 s each on 16 vCPUs (AMD EPYC)."]}